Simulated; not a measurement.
{"formula": "MgCd3Se4", "space_group": "P-43m", "property": "point defect", "of": {"defect": "Li on Cd's site"}, "method": {"name": "HSE06 supercell at one k-point, with the atoms held where r²SCAN+rVV10 left them after a search in PBEsol, and corrected for its size", "program": "VASP 6.6.1, with our DFT code for the band gap and the permittivities, and pydefect 0.10.1 for the correction", "known_error": "Only two deep acceptors' levels were checked, which were 0.06 and 0.13 eV deeper than measured; it binds localised holes less deeply than our study in r²SCAN, by up to 2 eV in the widest gaps."}, "notes": ["Charges from +1 to −1 were calculated, in a supercell of 48 atoms whose images lie 10.5 Å apart. There, at one mean-value k-point, away from Γ, VASP relaxed eight defect structures with PBEsol, and then, with r²SCAN+rVV10, the best at each charge that the defect held. A relaxation stops, often at its first step in the second functional, once it is predicted to gain under 4 meV more in the first or 8 meV in the second, and that gain is counted. One that runs out of steps may have up to 50 meV left. The size correction (after Kumagai and Oba) uses a static permittivity of 8.8.", "This Li has no valence electron left to give once the defect's charge is −1, so at +1 the further holes are on the host's atoms, some of which may have formed a new bond. Only the nearest neighbours are listed, so longer bonds may be left out.", "The remaining notes are on the crystal's structure and ground state.", "The gap in r²SCAN+rVV10 is typically 20 to 30% too narrow, by our tests."], "caution": "Some of these results are doubtful; see the notes after them.", "structure": {"cell": {"a": 6.057}, "sites": [["Mg", "1a", 0, 0, 0], ["Cd", "3c", 0, 0.5, 0.5], ["Se", "4e", 0.2446, 0.2446, 0.2446]], "relaxed_in": "r²SCAN+rVV10", "starting_structure": "a calculated one from the Open Quantum Materials Database"}, "values": {"host_band_gap_eV": 2.04, "stable_charges": null, "transition_levels": [{"charges": "+1/-1", "above_valence_band_eV": null, "below_conduction_band_eV": null}]}, "ground_state": {"method": "r²SCAN+rVV10", "program": "our DFT code", "energy_above_hull_meV_per_atom": 8, "magnetic_order": "none"}, "notes_on_the_results": {"notes": ["VASP then ran HSE06 on three of the defect's structures and on the perfect cell, with the atoms held. Those are the states that were stable in r²SCAN or might become so, and the hybrid hasn't tested any other charge. The valence-band top is the perfect cell's highest level, moved by r²SCAN's step from its k-point to the true top, and the gap of 2.0 eV is HSE06's by our DFT code.", "As the Fermi level rises through the gap, the defect's charge seems to go from +1 to −1. (+1/−1) isn't settled: at a charge of 0, the study in r²SCAN, with self-interaction taken out, traps its hole, and the hybrid binds it less than that study does, and by under 0.6 eV if at all, on a structure from that study. Whatever that state's energy, the charges +1 and −1 cross 0.31 eV above the valence-band top and 1.72 eV below the conduction-band bottom, so the acceptor level is at least that deep. The charge of +1 may not be stable at all, since the state at a charge of 0 may lie lower.", "Counting from the valence-band top, the study from r²SCAN+rVV10's energies, in the same gap, has (0/−1) at 0.36 eV. That study's energy at a charge of 0 isn't plain r²SCAN's, whose self-interaction tends to spread a carrier. The trapped hole's energy is taken from its orbital, as calculated in the same structure without that carrier.", "At a charge of −1, it has 4 Se at 2.54 Å, where Cd had 4 Se at 2.64 Å. At a charge of +1, it has 4 Se at 2.41 to 2.57 Å, where Cd had 4 Se at 2.64 Å, and lies 0.5 Å off the site, and 2 Se atoms have moved 1.0 Å off their sites.", "With self-interaction taken out, the study in r²SCAN traps a hole 0.36 eV from the valence-band top, at a charge of 0. Methods can differ by half an eV or more on such a carrier, even on one structure.", "These further numbers aren't settled. A state at a charge of 0 isn't counted, since a carrier is bound less than in r²SCAN with its self-interaction taken out. If it is counted, then by HSE06's own states, at +1, 0 and −1, the metastable (0/−1) lies 0.04 eV above the valence-band top.", "No starting structure put a second hole into the first one's distortion, so a state with two may lie lower than any here, which would deepen its level or add one."]}, "run_times": {"this_property": ["Our DFT code, r²SCAN single point, 2 runs (8 atoms): 5 s (54 k-points) and 8 s (256 k-points) on 4 vCPUs.", "Our DFT code, r²SCAN single point with band energies, 3 runs (8 atoms): from 3 s (54 k-points, bands at 2 k-points) to 10 s (5×5×5 k-mesh, bands at 4 k-points) on 4 vCPUs, summing to 23 s.", "Our DFT code, HSE06 single point (8 atoms, 54 k-points): 14 s on 16 vCPUs (AMD EPYC).", "Our DFT code, r²SCAN DFPT Γ-point phonons, permittivity and Born charges with their ground state (8 atoms, 5×5×5 k-mesh, further k-points of its own for the field's response): 40 s on 16 vCPUs (AMD EPYC).", "pydefect, finite-size charge corrections, 13 runs: 2 to 3 s each on 4 vCPUs (AMD EPYC), summing to 30 s.", "Its runs, timed or not, include those on the perfect crystal, and the semilocal search for the defect's structures."]}}